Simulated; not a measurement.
{"formula": "Ba2Zn4Ga3Al", "space_group": "P-4m2", "property": "optical response and colour of a metal", "method": {"name": "r²SCAN", "program": "dft", "known_error": "In our tests on 21 metals, its reflectance near 633 nm missed the measured one by 4 percentage points in the median, but by 19 to 28 in copper, TiN and AuAl₂, and in an earlier test by 38 in VN."}, "notes": ["The spectrum is that of independent particles, without local fields or spin–orbit coupling. The free electrons' damping isn't calculated, but taken as 0.1 eV. The transitions between bands are smeared by 0.1 eV, and their lifetimes, which would smooth peaks and dips, are left out.", "A reflectance is a flat surface's at normal incidence, and the colour is that of its mirror reflection in daylight. They and ε are means over polarisations. The film is free-standing and has that mean ε, and the sunlight is AM1.5G. The sphere is far smaller than the wavelength, and a value for a range is a mean over photon energy. The dip is the lowest clear local minimum from 390 to 750 nm, and its place is only rough.", "The lowest plasmon is taken as the first energy at which ε₁ rises through zero with an ε₂ under 2, or under 5 if that zero is sharp. The strongest peak of energy loss can lie far higher. Over 8 eV ε₁ often grazes zero, so the plasmon can be many eV wide, and another zero could have counted. Its energy hasn't been tested against measurement."], "structure": {"cell": {"a": 4.46, "c": 11.062}, "sites": [["Ba", "2g", 0, 0.5, 0.246], ["Zn", "1a", 0, 0, 0], ["Zn", "1b", 0.5, 0.5, 0], ["Zn", "2g", 0, 0.5, 0.6305], ["Ga", "1c", 0.5, 0.5, 0.5], ["Ga", "2g", 0, 0.5, 0.8755], ["Al", "1d", 0, 0, 0.5]], "relaxed_in": "r²SCAN", "starting_structure": "a calculated one from the Alexandria database"}, "values": {"unscreened_plasma_energy_of_free_electrons_eV": 5.19, "least_unscreened_plasma_energy_over_polarisations_eV": 4.49, "polarisation_of_plasmon_and_onset": "across c", "lowest_plasmon_eV": 11.29, "interband_onset_eV": null, "reflectance_percent": {"450 nm": 55, "550 nm": 54, "633 nm": 50, "650 nm": 50}, "permittivity_at_633_nm": {"ε1": 0.87, "ε2": 18}, "dip_in_reflectance": {"wavelength_nm": 670, "reflectance_percent": 49}, "interband_ε2": {"0.5 eV": 33, "0.75 eV": 22, "1 eV": 22, "1.25 eV": 21, "1.5 eV": 20, "2 eV": 18, "3 eV": 14, "5 eV": 5.4}, "colour_CIELAB": {"L*": 78, "a*": -1, "b*": -2, "C*": 2}, "sunlight_absorbed_by_an_opaque_piece_percent": 40, "daylight_through_a_10_nm_film_percent": 24, "width_of_hyperbolic_range_eV": 0.0, "absorption_of_a_small_sphere_in_water_um2_per_um3": {"400 to 700 nm": 15, "700 to 1350 nm": 7.0}, "mean_interband_ε2_from_800_to_2500_nm": 22}, "ground_state": {"method": "r²SCAN", "program": "dft", "energy_above_hull_meV_per_atom": 39, "magnetic_order": "none"}, "notes_on_the_results": {"notes": ["The free electrons' plasma energy is 5.19 eV (5.5 across c and 4.5 along c). The plasmon is given for light polarised across c, where the crystal conducts best. With the transitions between bands, the lowest plasmon lies at 11.29 eV, where that polarisation's ε₁ rises through zero and ε₂, with the free electrons' part, is 0.60.", "For light polarised across c, the ε₂ of the transitions between bands is already over 1 at 0.3 eV, the lowest energy that is looked at, so no onset is given. A clear window, in which it stays under 1 just above the plasmon, is looked for only where the plasmon lies under 5 eV.", "At 633 nm, by axis, ε is −0.63 + 20i across c and 3.9 + 13i along c. Depending on the polarisation, it reflects 54% across c and 43% along c, a contrast of 12 points by the unrounded values.", "The absorption of a small sphere of it in water has no strong, clear peak between 0.5 and 5 eV, but rises to 100 μm² per μm³ by 5 eV. The sphere's plasmon needs ε₁ near −3.5 and a small ε₂.", "From 1.79 eV to 2.63 eV, ε₁ is negative for one polarisation and positive for another, and that is the widest of several such stretches. But to count as hyperbolic it has to be larger in size than ε₂ in both, and no such range is 0.05 eV wide. Within that stretch it comes nearest at 2.19 eV, where ε is −2.9 + 20i across c and 2.3 + 16i along c."]}, "run_times": {"this_property": ["r²SCAN single point with independent-particle optics (10 atoms, 294 k-points, 147-point k-mesh for the optics, 130 bands, k·p interpolation between the k-points): 91 s on 4 vCPUs (AMD EPYC)."]}}